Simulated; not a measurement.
{"material": "amorphous Sc₀.₉Ca₀.₁O₁.₄₅ on GaN", "family": "amorphous insulators on GaN and silicon carbide", "design": {"channel": "GaN", "host": "Sc", "guest": "Ca", "share": 0.1, "nitrogen": 0}, "what": "one cell of amorphous Sc₀.₉Ca₀.₁O₁.₄₅", "formula": "Ca4Sc40O64", "method": "Quenched from the melt with the learned potential PET-MAD, which also gave the vibrations, and relaxed with its cell in r²SCAN (our DFT code). The gap with vibrations is from one snapshot, so its difference from the gap at rest is noisy. A gap is at Γ. It passes over one filled level for every 20 anions, and up to as many empty ones that are spread over fewer than ten atoms. The optical permittivity is from r²SCAN in VASP.", "check_against_measurements": {"summary": "Barriers for holes were compared with 18 photoemission values from three groups, mostly of simple oxides on GaN. A change of insulator within one group's values was 0.63 eV off, against 1.03 eV for predicting no change, but among the metal oxides alone it was hardly better than predicting no change. Barriers for electrons failed the same check (1.6 eV off, no better than no change), and oxynitrides, the interface's own dipole and the other properties are unchecked.", "properties": {"barrier for holes": {"bar": "missed, with an error in a change of 0.63 eV, where 0.5 was allowed and predicting no change gives 1.03", "least_change_taken_as_resolved": "0.65 eV"}}, "failed": {"barrier for electrons": "an error in a change of 1.63 eV, against a bar of 0.50 and 1.60 for predicting no change"}}, "known_limit": "Against 12 measured cases on GaN and SiC, ten of this method's conduction edges were within about 0.8 eV, as often high as low. MgO's was about 3 eV too low, and that of an oxide of Al and Ti 1.5 eV too high. So a change in the barrier for electrons between insulators was no better than predicting none.", "caveats": ["By our own rule, a cell is partly crystallised if its cations' strongest Bragg peak is over half a perfect crystal's. Glassy ones have 0.15 to 0.4 of it, and some lie between.", "The hybrid's gaps of these glasses can miss those of real films by about 2 eV either way. Silica's is 9.9 eV against a measured 8.9 (Afanas'ev and Stesmans, 2000), and MgO's barriers on GaN are 2.3 eV for holes and 0.1 for electrons, against a measured 1.2 and 2.8 (Supardan and colleagues, 2019)."], "quench_ps": 13.8, "partly_crystallised": false, "gap_ev": {"r2scan": 4.487, "hse06": 5.596, "dielectric_dependent_pbe0": 6.43, "dielectric_dependent_pbe0_with_vibrations": 6.114}, "cations": {"Ca": {"anions_around": 6.0, "median_bond_angstrom": 2.42}, "Sc": {"anions_around": 5.6, "median_bond_angstrom": 2.083}}, "largest_force_left_ev_angstrom": 0.046, "structure_from_learned_potential": {"lattice_angstrom": [[11.304, 0.0, 0.0], [0.0, 11.304, 0.0], [0.0, 0.0, 11.304]], "sites_fractional": [["Sc", 0.127, 0.7134, 0.6414], ["O", 0.098, 0.8892, 0.7258], ["O", 0.7479, 0.7689, 0.5048], ["Sc", 0.8935, 0.8911, 0.9829], ["Sc", 0.4308, 0.4944, 0.9417], ["O", 0.1232, 0.5803, 0.4928], ["O", 0.1551, 0.523, 0.2531], ["Sc", 0.201, 0.1715, 0.6654], ["O", 0.5772, 0.9571, 0.2164], ["O", 0.8724, 0.5046, 0.1513], ["O", 0.1395, 0.3095, 0.0615], ["O", 0.9407, 0.6659, 0.3718], ["O", 0.3752, 0.2524, 0.6539], ["O", 0.5353, 0.6477, 0.5888], ["Sc", 0.437, 0.3717, 0.3553], ["Ca", 0.1491, 0.6799, 0.9916], ["Sc", 0.1625, 0.9181, 0.1489], ["O", 0.7088, 0.6455, 0.2513], ["Sc", 0.0469, 0.4427, 0.8046], ["Sc", 0.268, 0.8924, 0.4792], ["O", 0.2951, 0.7407, 0.5862], ["Sc", 0.9807, 0.2787, 0.5562], ["Sc", 0.5605, 0.5688, 0.1839], ["Sc", 0.7695, 0.4139, 0.6486], ["O", 0.8917, 0.3499, 0.9038], ["O", 0.8207, 0.7393, 0.0518], ["O", 0.1125, 0.0693, 0.2527], ["Sc", 0.131, 0.6876, 0.341], ["O", 0.1584, 0.3177, 0.5585], ["O", 0.2875, 0.7953, 0.8677], ["O", 0.947, 0.4261, 0.6543], ["O", 0.4139, 0.302, 0.9483], ["Sc", 0.1899, 0.9403, 0.8722], ["Sc", 0.5583, 0.0348, 0.0511], ["O", 0.3043, 0.7373, 0.349], ["Sc", 0.7317, 0.1097, 0.6079], ["O", 0.3279, 0.971, 0.3215], ["O", 0.1896, 0.0682, 0.025], ["O", 0.4323, 0.9304, 0.5662], ["Sc", 0.5648, 0.5585, 0.733], ["Ca", 0.4297, 0.8053, 0.7212], ["O", 0.5046, 0.9307, 0.9144], ["Ca", 0.8146, 0.3663, 0.2927], ["Sc", 0.5992, 0.8789, 0.5143], ["Sc", 0.2769, 0.4251, 0.6607], ["Sc", 0.6725, 0.9648, 0.8294], ["O", 0.467, 0.151, 0.1515], ["Sc", 0.3992, 0.6399, 0.469], ["O", 0.1628, 0.5565, 0.7306], ["O", 0.0134, 0.5429, 0.9461], ["Sc", 0.8214, 0.1918, 0.948], ["Sc", 0.5465, 0.2995, 0.0937], ["Sc", 0.6972, 0.8251, 0.1692], ["O", 0.1798, 0.3179, 0.8002], ["Sc", 0.9069, 0.8382, 0.4364], ["O", 0.744, 0.5891, 0.7533], ["O", 0.5323, 0.7723, 0.3896], ["O", 0.2704, 0.0888, 0.807], ["O", 0.2515, 0.0765, 0.5177], ["O", 0.4147, 0.458, 0.7674], ["O", 0.6355, 0.8592, 0.6949], ["O", 0.0726, 0.8679, 0.99], ["O", 0.7966, 0.0937, 0.7824], ["O", 0.5257, 0.7333, 0.1279], ["O", 0.4358, 0.1956, 0.4067], ["O", 0.9411, 0.0687, 0.9899], ["O", 0.618, 0.0544, 0.4722], ["O", 0.7175, 0.9485, 0.0155], ["O", 0.0732, 0.7566, 0.1873], ["O", 0.2612, 0.312, 0.3027], ["Sc", 0.7883, 0.7479, 0.6842], ["O", 0.6426, 0.1855, 0.9848], ["Sc", 0.1623, 0.4233, 0.4087], ["Sc", 0.2515, 0.2139, 0.934], ["Sc", 0.9755, 0.4031, 0.0574], ["O", 0.0254, 0.1423, 0.6623], ["O", 0.6231, 0.2881, 0.2666], ["Sc", 0.8999, 0.6758, 0.201], ["Sc", 0.0464, 0.1516, 0.1122], ["O", 0.3384, 0.4662, 0.486], ["O", 0.8372, 0.8565, 0.2716], ["O", 0.9822, 0.3849, 0.4094], ["O", 0.7986, 0.2595, 0.5572], ["O", 0.9466, 0.6999, 0.6179], ["O", 0.4315, 0.4225, 0.181], ["O", 0.8546, 0.9723, 0.5651], ["Sc", 0.5613, 0.1235, 0.3058], ["Sc", 0.9456, 0.5541, 0.5066], ["O", 0.7651, 0.5034, 0.496], ["O", 0.8996, 0.2559, 0.1313], ["Sc", 0.6626, 0.6328, 0.4254], ["O", 0.2974, 0.5531, 0.0278], ["Sc", 0.4256, 0.8379, 0.2545], ["O", 0.5231, 0.5339, 0.3605], ["Sc", 0.4256, 0.7825, 0.98], ["Sc", 0.2527, 0.4262, 0.1505], ["Sc", 0.2591, 0.1318, 0.3458], ["Ca", 0.7834, 0.5589, 0.9574], ["O", 0.4993, 0.6536, 0.869], ["O", 0.8425, 0.8646, 0.8144], ["O", 0.5722, 0.1209, 0.7029], ["O", 0.3158, 0.8454, 0.1074], ["Sc", 0.448, 0.1068, 0.5651], ["O", 0.0967, 0.8349, 0.4561], ["O", 0.6255, 0.3817, 0.7373], ["Sc", 0.4976, 0.2714, 0.7794], ["Sc", 0.9497, 0.9897, 0.7105], ["O", 0.599, 0.476, 0.0309]]}, "structure_after_r2scan": {"lattice_angstrom": [[11.407, -0.139, -0.023], [-0.139, 11.168, -0.195], [-0.023, -0.195, 11.366]], "sites_fractional": [["Sc", 0.1246, 0.718, 0.6428], ["O", 0.0887, 0.8891, 0.7351], ["O", 0.7447, 0.769, 0.5032], ["Sc", 0.8987, 0.8875, 0.9853], ["Sc", 0.4349, 0.4945, 0.9397], ["O", 0.1186, 0.5792, 0.4927], ["O", 0.1526, 0.5182, 0.2525], ["Sc", 0.1986, 0.1708, 0.6614], ["O", 0.5776, 0.957, 0.2195], ["O", 0.8744, 0.5033, 0.1481], ["O", 0.1427, 0.3099, 0.0553], ["O", 0.9394, 0.6607, 0.3718], ["O", 0.3699, 0.2543, 0.6463], ["O", 0.5337, 0.6586, 0.5902], ["Sc", 0.4276, 0.3719, 0.3585], ["Ca", 0.1603, 0.6826, 0.0028], ["Sc", 0.17, 0.9179, 0.1587], ["O", 0.7067, 0.6406, 0.2506], ["Sc", 0.0496, 0.4444, 0.8041], ["Sc", 0.2664, 0.8898, 0.4767], ["O", 0.2919, 0.7448, 0.5892], ["Sc", 0.9753, 0.2768, 0.5585], ["Sc", 0.555, 0.5686, 0.1867], ["Sc", 0.7676, 0.4163, 0.6502], ["O", 0.8893, 0.3549, 0.9031], ["O", 0.8202, 0.7375, 0.0545], ["O", 0.1091, 0.073, 0.2456], ["Sc", 0.128, 0.6836, 0.3432], ["O", 0.1543, 0.3157, 0.5551], ["O", 0.2899, 0.8001, 0.8681], ["O", 0.9451, 0.4296, 0.6556], ["O", 0.4173, 0.3016, 0.9436], ["Sc", 0.1873, 0.9409, 0.8773], ["Sc", 0.5678, 0.0339, 0.0557], ["O", 0.3028, 0.7366, 0.353], ["Sc", 0.7266, 0.1036, 0.6136], ["O", 0.3112, 0.9658, 0.3087], ["O", 0.2, 0.0704, 0.0242], ["O", 0.4318, 0.9299, 0.5583], ["Sc", 0.5628, 0.5638, 0.7295], ["Ca", 0.4295, 0.8181, 0.7217], ["O", 0.5138, 0.927, 0.9185], ["Ca", 0.8203, 0.3622, 0.2816], ["Sc", 0.5975, 0.8762, 0.5109], ["Sc", 0.2735, 0.4285, 0.6596], ["Sc", 0.6809, 0.958, 0.8396], ["O", 0.4709, 0.1485, 0.1511], ["Sc", 0.3992, 0.6434, 0.4705], ["O", 0.1603, 0.5594, 0.7276], ["O", 0.0266, 0.543, 0.9505], ["Sc", 0.8249, 0.1931, 0.9498], ["Sc", 0.5481, 0.2981, 0.0934], ["Sc", 0.6989, 0.8244, 0.1734], ["O", 0.1826, 0.3219, 0.7972], ["Sc", 0.9082, 0.8354, 0.4459], ["O", 0.7418, 0.5943, 0.7522], ["O", 0.5313, 0.7678, 0.3834], ["O", 0.2661, 0.0885, 0.8012], ["O", 0.251, 0.0739, 0.5132], ["O", 0.4135, 0.4606, 0.7642], ["O", 0.6379, 0.871, 0.6918], ["O", 0.0753, 0.8673, 0.0006], ["O", 0.789, 0.0939, 0.7862], ["O", 0.5259, 0.7327, 0.1281], ["O", 0.435, 0.1947, 0.4009], ["O", 0.9536, 0.0684, 0.9616], ["O", 0.6173, 0.0535, 0.4695], ["O", 0.729, 0.9517, 0.0266], ["O", 0.0737, 0.7574, 0.1945], ["O", 0.2581, 0.3105, 0.3013], ["Sc", 0.787, 0.7516, 0.6802], ["O", 0.6484, 0.1841, 0.9896], ["Sc", 0.1561, 0.4201, 0.4083], ["Sc", 0.2543, 0.2166, 0.9286], ["Sc", 0.9809, 0.4064, 0.0546], ["O", 0.0237, 0.1464, 0.6658], ["O", 0.634, 0.2863, 0.2597], ["Sc", 0.8994, 0.6783, 0.2028], ["Sc", 0.0534, 0.1486, 0.0992], ["O", 0.3324, 0.4695, 0.486], ["O", 0.8374, 0.8519, 0.2798], ["O", 0.978, 0.3786, 0.4106], ["O", 0.7969, 0.2547, 0.5665], ["O", 0.9429, 0.7043, 0.6128], ["O", 0.4314, 0.416, 0.1847], ["O", 0.8562, 0.9682, 0.5767], ["Sc", 0.5668, 0.1272, 0.3058], ["Sc", 0.9428, 0.5512, 0.5061], ["O", 0.7623, 0.5018, 0.4978], ["O", 0.9057, 0.2505, 0.1194], ["Sc", 0.6633, 0.6274, 0.4235], ["O", 0.3078, 0.5539, 0.0331], ["Sc", 0.4238, 0.8351, 0.2531], ["O", 0.5192, 0.5317, 0.3642], ["Sc", 0.427, 0.7802, 0.9798], ["Sc", 0.2555, 0.425, 0.1511], ["Sc", 0.2549, 0.1308, 0.3445], ["Ca", 0.7788, 0.5539, 0.9574], ["O", 0.5031, 0.6554, 0.8701], ["O", 0.8394, 0.8627, 0.8201], ["O", 0.5653, 0.1308, 0.6944], ["O", 0.3138, 0.8309, 0.1081], ["Sc", 0.4473, 0.1087, 0.5584], ["O", 0.0964, 0.8324, 0.4628], ["O", 0.6222, 0.3882, 0.7359], ["Sc", 0.4921, 0.2766, 0.7717], ["Sc", 0.947, 0.9983, 0.7254], ["O", 0.5964, 0.477, 0.0329]]}, "run_times": ["r²SCAN and HSE06 on the channel's crystal in our DFT code (4 atoms): 11 s on 16 vCPUs (Intel Xeon).", "melt, quench and vibrations of the glass with PET-MAD, 6 runs (108 atoms): 1,963 to 2,852 s each on 4 vCPUs (AMD EPYC).", "r²SCAN relaxation of the glass in our DFT code, 6 runs (108 atoms): 158 to 622 s each on 16 vCPUs (AMD EPYC, Intel Xeon).", "levels of the glass in our DFT code, once with HSE06 and twice with dielectric-dependent PBE0, 6 runs (108 atoms): 505 to 975 s each on 16 vCPUs (AMD EPYC, Intel Xeon).", "melt and quench of the insulator on the channel with PET-MAD, 10 runs (292 atoms): 872 to 2,027 s each on 16 vCPUs (AMD EPYC, Intel Xeon).", "r²SCAN relaxation of the stack in our DFT code, 10 runs (382 atoms): 420 to 1,007 s each on 16 vCPUs (Intel Xeon)."]}